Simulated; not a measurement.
{"formula": "Cu2MnSnSe2S2", "space_group": "C2", "property": "effective masses", "method": {"name": "r²SCAN without spin–orbit coupling or phonons, as the bare bands' conductivity masses, averaged over each edge's carriers at 300 K", "program": "The DFT code and BoltzTraP2 26.3.1", "known_error": "We have no test on magnets, whose masses depend strongly on the functional."}, "notes": ["A carrier's mass is the harmonic mean over directions.", "The distance to the next band is the least at one k-point, among the states within 0.1 eV of the edge.", "The moments are held in their order, which a real crystal may have lost at 300 K. Another order, even of nearly the same energy, can halve or double a heavy mass.", "The remaining notes are on the crystal's structure and ground state.", "r²SCAN can choose the wrong magnetic order, or give one to a crystal that really has none."], "caution": "Some of these results are doubtful; see the notes after them.", "values": {"electron_mass_mₑ": 0.18, "electron_masses_by_direction_mₑ": {"at 20° from a": 0.14, "along b": 0.19, "at 20° from the normal to the ab plane": 0.21}, "electron_density_of_states_mass_mₑ": 0.15, "effective_density_of_conduction_states_at_300_K_per_cm3": 1.5e+18, "distance_to_the_next_conduction_band_of_its_spin_eV": 1.16, "hole_mass_mₑ": 1.1, "hole_masses_by_direction_mₑ": {"at 11° from a": 0.74, "along b": 1.0, "at 11° from the normal to the ab plane": 3.0}, "hole_density_of_states_mass_mₑ": 1.7, "effective_density_of_valence_states_at_300_K_per_cm3": 5.5e+19, "distance_to_the_next_valence_band_of_its_spin_eV": 0.0}, "structure": {"cell": {"a": 12.428, "b": 5.614, "c": 5.63, "beta": 116.69}, "sites": [["Cu", "4c", 0.2503, 0, 0.2788], ["Mn", "2a", 0, 0.4815, 0], ["Sn", "2b", 0, 0.0066, 0.5], ["Se", "4c", 0.138, 0.746, 0.8919], ["S", "4c", 0.1333, 0.2512, 0.3821]], "relaxed_in": "r²SCAN", "starting_structure": "a calculated one from the Open Quantum Materials Database"}, "ground_state": {"method": "r²SCAN", "program": "dft", "energy_above_hull_meV_per_atom": 25, "magnetic_order": "antiferromagnetic"}, "notes_on_the_results": {"notes": ["The gap of these bands, 0.35 eV, is well under HSE06's, 1.09, but HSE06 can overstate the gaps of such compounds, so either may be the nearer.", "The real crystal may be a metal, without these band edges.", "The magnetic cell is twice as large as the crystal's primitive cell. That folds the bands, so the next band can be the same one, brought from another wavevector.", "The remaining notes are on the crystal's structure and ground state.", "Without a U, the gap in r²SCAN of a compound with moments on an open d shell can be several times too narrow."]}, "run_times": {"this_property": ["r²SCAN single point with band energies, 6 runs (16 atoms, 300 k-points, spin-polarised): from 81 s (bands at 46 k-points) to 3.0 min (bands at 320 k-points) on 16 vCPUs (AMD EPYC), summing to 13 min.", "BoltzTraP2, band interpolation and Boltzmann transport (16 atoms, 8 bands, 812 irreducible k-points): 22 s on 4 vCPUs (Intel Xeon).", "Together these used 3.6 vCPU-hours."]}}